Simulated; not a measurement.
{"formula": "Ni5Cu", "space_group": "P-6m2", "property": "magnetocrystalline anisotropy and orbital moments", "method": {"name": "r²SCAN with spin–orbit coupling, in the projected form, by second variation, summed by tetrahedra", "program": "dft", "known_error": "On 20 ferromagnetic metals in our tests, given their measured structures and orders, it had the measured easy direction for 16 and the anisotropy constant within a factor of two for 10, but another order can reverse its sign. r²SCAN has no unique form for spins that can tilt. On 60 random magnets with small cells, in the DFT code but with smearing, older PAW data and coarser k-meshes, the spin–orbit part in its multicollinear form, which we trust less, differed from the projected form's by a median of 21%, and had the other sign for 6. In the projected form, second variation came within 10% of self-consistent runs for 56 of the 58 of those that had both."}, "notes": ["The anisotropy is for 0 K, and includes the dipolar energy. We haven't tested the orbital moments against measurements.", "The remaining notes are on the crystal's structure and ground state.", "r²SCAN can give a metal moments that are too large, or that the real one lacks, and can choose the wrong order."], "caution": "The crystal's structure or ground state is in some doubt; see the notes after the results.", "values": {"anisotropy_constant_MJ_per_m3": -1.79, "anisotropy_energy_meV_per_magnetic_atom": -0.14, "easy_plane_at_right_angles_to": "c", "direction_is_clear_of_the_k_point_error": true, "orbital_moments_μB": {"spins along c": {"Ni1": 0.053, "Ni2": 0.055, "Ni3": 0.047}, "spins along a": {"Ni1": 0.057, "Ni2": 0.054, "Ni3": 0.054}}}, "structure": {"cell": {"a": 2.464, "c": 12.216}, "sites": [["Ni", "1a", 0, 0, 0], ["Ni", "2g", 0, 0, 0.3291], ["Ni", "2h", "1/3", "2/3", 0.1658], ["Cu", "1d", "1/3", "2/3", 0.5]], "relaxed_in": "r²SCAN", "starting_structure": "a calculated one from the Alexandria database"}, "ground_state": {"method": "r²SCAN", "program": "dft", "energy_above_hull_meV_per_atom": 49, "magnetic_order": "antiferromagnetic", "kind_of_order_is_decided_in_this_method": false}, "notes_on_the_results": {"notes": ["In the calculated order, spins are parallel out to 4.05 Å, and opposed in all of the Ni2–Ni2 pairs at 4.17 Å and in none of the Ni2–Ni3 pairs at 4.26 Å. An element's sites are numbered as they come in the structure. The real crystal's pattern can be another.", "Spin–orbit coupling is added to the collinear state by second variation. In r²SCAN the spin moments within atomic spheres are Ni1 ±0.75, Ni2 ±0.76, Ni3 ±0.77 μB.", "The spins lie in the plane at right angles to c. Along c they cost 0.143 meV per magnetic atom more, so K = −1.79 MJ/m³, to within about 0.27 from the k-points and how they are summed.", "In meV per magnetic atom, the energy along a less that along c is made of −0.085 from spin–orbit coupling in second variation with smearing, −0.043 from removing the smearing and −0.015 from the dipolar fields between the atoms (without a sample's shape). Half the change in each element's spin–orbit energy is Ni −0.086, Cu +0.002. That splits what two elements cause together equally between them, and would add up to the first part if second order were exact. The shares leave out what removing the smearing adds, so they are at best a rough guide to which element causes the anisotropy.", "Orbital moments are means over a site's atoms, projected on orthogonalised (Löwdin) atomic orbitals, in second variation, and positive where parallel to the atom's spin.", "The dipolar part is summed over the spin density of the run without spin–orbit coupling. It leaves out each atom's field on itself, taking an atom to be all the points that lie nearest to it.", "In its projected form, r²SCAN sees the spin density only along the direction that is being tested, so a tilt of the spins away from that direction has no exchange field.", "The finest k-mesh has 12,150 points. The directions' energies are summed on it by tetrahedra, which have no smearing but converge more slowly with the k-mesh. The density, the spin and orbital moments and the elements' shares have a Gaussian smearing of 0.1 eV. The PAW data and the cutoff, of 528 eV, are the defaults of the DFT code.", "The remaining notes are on the crystal's structure and ground state.", "Another structure of this formula, one from Alexandria in space group P4/mmm, lies 25 meV per atom below the crystal.", "The magnetic order is undecided, since the lowest states are too close to rank with confidence."]}, "run_times": {"this_property": ["r²SCAN single point (12 atoms, 450 k-points, spin-polarised): 42 s on 8 vCPUs (Intel Xeon).", "NumPy and SciPy, dipolar sum over the spin density: 5 s on 8 vCPUs (Intel Xeon).", "r²SCAN single point with force-theorem magnetic anisotropy, continued from the converged state, 3 runs (12 atoms, 450 k-points, spin-polarised): from 2.0 min to 12 min (12,150-point k-mesh for the non-self-consistent bands) on 8 vCPUs (Intel Xeon), summing to 19 min.", "Together these used 2.7 vCPU-hours."]}}